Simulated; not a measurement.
{"formula": "CaPtInSn", "space_group": "C2/m", "property": "orbital make-up of the electronic states", "method": {"name": "r²SCAN, with Löwdin's projections of the states", "program": "our DFT code", "known_error": "In our tests on 61 crystals, our DFT code and VASP agreed within 0.05 eV on a centre and 1 point on a share nine times in ten, but another choice of orbitals often changes a share by 10 to 60% of itself, and typically moves a centre by 0.1 eV, or by 0.3 for an early metal's d and 0.7 for a metal's p."}, "notes": ["Our DFT code projects the states on free atoms' orbitals, made orthogonal by Löwdin's method, and our own script averages over energy, so counts and shares are approximate.", "A shell's centre is the mean energy of the middle 80% of its filled states, over all its element's atoms, and its marks are the means around their 10% and 90% points. Its count includes its share of the bonds, so a formally empty shell has one too.", "Energies are from the Fermi level, and states are counted down to −12 eV, or −17 for In 5s, In 5p, Sn 5s and Sn 5p. A shell may have gaps between its marks, so its centre is a mean and needn't be a level. Weight in a distant band can pull a mark far out, and the centre too.", "Densities of states are of both spins, and are converged to about 5%, except beside narrow peaks and in dips. Those at the Fermi level are averaged over about 0.1 eV, so beside a steep edge they take in its tail.", "The rest of the states lies in shells that aren't named, such as most elements' outer s, or in no orbital, as between the atoms. Most metals' empty p shells aren't projected on, so their neighbours' counts and shares take in part of that weight.", "The empty d shell of Ca is projected on for the shares, and not for the counts.", "The d shell of Ca is wide enough to take in part of the neighbours' states, so its weight at the Fermi level can be too high.", "These states are calculated without spin–orbit coupling, which would split In 5p, Pt 5d and Sn 5p."], "structure": {"cell": {"a": 10.794, "b": 4.447, "c": 7.55, "beta": 90.84}, "sites": [["Ca", "4i", 0.0704, 0, 0.2493], ["Pt", "4i", 0.2105, 0, 0.7406], ["In", "4i", 0.3568, 0, 0.0466], ["Sn", "4i", 0.3608, 0, 0.4495]], "relaxed_in": "r²SCAN", "starting_structure": "a calculated one from the Open Quantum Materials Database"}, "values": {"filled_shells": {"Pt 5d": {"electrons_per_atom": 9.1, "centre_eV": -3.57, "lower_mark_eV": -4.9, "upper_mark_eV": -2.1}, "In 5s": {"electrons_per_atom": 1.2, "centre_eV": -5.9, "lower_mark_eV": -8.5, "upper_mark_eV": -1.9}, "In 5p": {"electrons_per_atom": 2.4, "centre_eV": -2.99, "lower_mark_eV": -7.1, "upper_mark_eV": -0.6}, "Sn 5s": {"electrons_per_atom": 1.5, "centre_eV": -7.72, "lower_mark_eV": -10.0, "upper_mark_eV": -2.2}, "Sn 5p": {"electrons_per_atom": 3.0, "centre_eV": -3.29, "lower_mark_eV": -6.9, "upper_mark_eV": -0.6}}, "states_at_the_fermi_level_per_eV_per_atom": 0.29, "mean_states_per_eV_per_atom_in_ranges_from_the_fermi_level": {"−1.5 to 0 eV": 0.44, "−0.3 to 0 eV": 0.32, "0 to 0.3 eV": 0.29, "0 to 1.5 eV": 0.31}, "shares_at_the_fermi_level_percent": {"Sn 5p": 27, "Ca 3d": 23, "In 5p": 21, "Pt 5d": 13, "Sn 5s": 4, "In 5s": 3, "the rest": 10}, "states_at_the_fermi_level_per_eV_per_atom_of_its_element": {"Ca 3d": 0.27, "Pt 5d": 0.15, "In 5s": 0.038, "In 5p": 0.24, "Sn 5s": 0.043, "Sn 5p": 0.31}}, "ground_state": {"method": "r²SCAN", "program": "our DFT code", "energy_above_hull_meV_per_atom": 0, "magnetic_order": "none"}, "notes_on_the_results": {"notes": ["Within 1.5 eV of the Fermi level the density of states, per eV and atom and averaged over about 0.1 eV, is highest (0.58) at −1.40 eV. Within 1.5 eV of the Fermi level it is lowest (0.25) at +0.85 eV."]}, "run_times": {"this_property": ["Our DFT code, r²SCAN single point with density of states, 2 runs (8 atoms, 405 k-points, 2,304-point k-mesh for the density of states): 24 to 41 s each on 16 vCPUs.", "Of these, the runs added for the analysis of the shells (methods run: r²SCAN) used 11 vCPU-minutes.", "Of these, the runs added for the analysis of the Fermi level (methods run: r²SCAN) used 6.4 vCPU-minutes.", "A calculation may also rest on runs that weren't added for it."]}}